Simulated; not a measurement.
{"formula": "Ba5P2OS", "space_group": "Cmc2_1", "property": "infrared spectrum", "method": {"name": "r²SCAN+rVV10, from the harmonic vibrations at Γ and the Born charges, with the response to a field in r²SCAN", "program": "dft", "known_error": "In our tests of r²SCAN on 200 measured infrared and Raman lines of 41 crystals, half of the frequencies were within 1.6% and nine in ten within 7%, soft ones worst, but no intensity was compared with a measurement."}, "notes": ["By symmetry, the optical modes are 9A2, seen in Raman spectra alone; and 17A1 + 8B1 + 17B2, seen in both Raman and infrared spectra.", "Only a few kinds of bond are examined in naming a mode's motion, so it may also stretch others.", "The lines are at their harmonic, transverse frequencies. Stability away from Γ wasn't calculated. Intensities are areas, averaged over directions and for a mole of the formula as it's written. A relative one has the largest as 100, and is null where symmetry forbids the line. Brackets give the direction of the field that is absorbed. Only the main shares of the kinetic energy are given."], "caution": "Some of these results are doubtful; see the notes after them.", "values": {"infrared_active_lines": 42, "strongest_line_cm-1": 145, "its_intensity_km_per_mol": 883, "total_intensity_km_per_mol": 5294, "highest_polar_longitudinal_frequency_cm-1": 378, "lines": [{"frequency_cm-1": 24, "symmetry": "A1 (∥ c)", "relative_intensity": 2, "raman_active": true, "kinetic_energy": "Ba 89%"}, {"frequency_cm-1": 40, "symmetry": "B2 (∥ b)", "relative_intensity": 1, "raman_active": true, "kinetic_energy": "Ba 82%"}, {"frequency_cm-1": 42, "symmetry": "A1 (∥ c)", "relative_intensity": 0, "raman_active": true, "kinetic_energy": "Ba 89%"}, {"frequency_cm-1": 50, "symmetry": "B2 (∥ b)", "relative_intensity": 2, "raman_active": true, "kinetic_energy": "Ba 93%"}, {"frequency_cm-1": 50, "symmetry": "A2", "relative_intensity": null, "raman_active": true, "kinetic_energy": "Ba 96%"}, {"frequency_cm-1": 53, "symmetry": "B1 (∥ a)", "relative_intensity": 0, "raman_active": true, "kinetic_energy": "Ba 98%"}, {"frequency_cm-1": 54, "symmetry": "A2", "relative_intensity": null, "raman_active": true, "kinetic_energy": "Ba 95%"}, {"frequency_cm-1": 55, "symmetry": "A1 (∥ c)", "relative_intensity": 0, "raman_active": true, "kinetic_energy": "Ba 94%"}, {"frequency_cm-1": 62, "symmetry": "A2", "relative_intensity": null, "raman_active": true, "kinetic_energy": "Ba 92%"}, {"frequency_cm-1": 63, "symmetry": "B1 (∥ a)", "relative_intensity": 0, "raman_active": true, "kinetic_energy": "Ba 97%"}, {"frequency_cm-1": 64, "symmetry": "B2 (∥ b)", "relative_intensity": 1, "raman_active": true, "kinetic_energy": "Ba 95%"}, {"frequency_cm-1": 65, "symmetry": "A1 (∥ c)", "relative_intensity": 0, "raman_active": true, "kinetic_energy": "Ba 94%"}, {"frequency_cm-1": 70, "symmetry": "A2", "relative_intensity": null, "raman_active": true, "kinetic_energy": "Ba 98%"}, {"frequency_cm-1": 74, "symmetry": "B2 (∥ b)", "relative_intensity": 1, "raman_active": true, "kinetic_energy": "Ba 93%"}, {"frequency_cm-1": 80, "symmetry": "B1 (∥ a)", "relative_intensity": 0, "raman_active": true, "kinetic_energy": "Ba 97%"}, {"frequency_cm-1": 82, "symmetry": "B2 (∥ b)", "relative_intensity": 0, "raman_active": true, "kinetic_energy": "Ba 97%"}, {"frequency_cm-1": 82, "symmetry": "A1 (∥ c)", "relative_intensity": 4, "raman_active": true, "kinetic_energy": "Ba 90%"}, {"frequency_cm-1": 87, "symmetry": "B2 (∥ b)", "relative_intensity": 0, "raman_active": true, "kinetic_energy": "Ba 91%"}, {"frequency_cm-1": 88, "symmetry": "A1 (∥ c)", "relative_intensity": 0, "raman_active": true, "kinetic_energy": "Ba 91%"}, {"frequency_cm-1": 88, "symmetry": "A2", "relative_intensity": null, "raman_active": true, "kinetic_energy": "Ba 94%"}, {"frequency_cm-1": 94, "symmetry": "B1 (∥ a)", "relative_intensity": 0, "raman_active": true, "kinetic_energy": "Ba 96%"}, {"frequency_cm-1": 95, "symmetry": "B2 (∥ b)", "relative_intensity": 22, "raman_active": true, "kinetic_energy": "Ba 80%, O 15%"}, {"frequency_cm-1": 101, "symmetry": "B2 (∥ b)", "relative_intensity": 0, "raman_active": true, "kinetic_energy": "Ba 90%"}, {"frequency_cm-1": 108, "symmetry": "A1 (∥ c)", "relative_intensity": 1, "raman_active": true, "kinetic_energy": "Ba 91%"}, {"frequency_cm-1": 116, "symmetry": "B2 (∥ b)", "relative_intensity": 3, "raman_active": true, "kinetic_energy": "Ba 81%, P 16%"}, {"frequency_cm-1": 118, "symmetry": "A1 (∥ c)", "relative_intensity": 23, "raman_active": true, "kinetic_energy": "Ba 85%"}, {"frequency_cm-1": 122, "symmetry": "A1 (∥ c)", "relative_intensity": 1, "raman_active": true, "kinetic_energy": "Ba 90%"}, {"frequency_cm-1": 135, "symmetry": "A1 (∥ c)", "relative_intensity": 69, "raman_active": true, "kinetic_energy": "P 53%, Ba 38%"}, {"frequency_cm-1": 140, "symmetry": "B2 (∥ b)", "relative_intensity": 33, "raman_active": true, "kinetic_energy": "P 58%, Ba 26%"}, {"frequency_cm-1": 145, "symmetry": "B1 (∥ a)", "relative_intensity": 100, "raman_active": true, "kinetic_energy": "P 91%"}, {"frequency_cm-1": 147, "symmetry": "A2", "relative_intensity": null, "raman_active": true, "kinetic_energy": "P 94%"}, {"frequency_cm-1": 150, "symmetry": "A1 (∥ c)", "relative_intensity": 27, "raman_active": true, "kinetic_energy": "P 54%, Ba 24%, S 16%"}, {"frequency_cm-1": 155, "symmetry": "B2 (∥ b)", "relative_intensity": 83, "raman_active": true, "kinetic_energy": "P 68%, Ba 27%"}, {"frequency_cm-1": 160, "symmetry": "A1 (∥ c)", "relative_intensity": 2, "raman_active": true, "kinetic_energy": "P 60%, O 24%"}, {"frequency_cm-1": 174, "symmetry": "A2", "relative_intensity": null, "raman_active": true, "kinetic_energy": "P 95%"}, {"frequency_cm-1": 176, "symmetry": "B1 (∥ a)", "relative_intensity": 39, "raman_active": true, "kinetic_energy": "P 96%"}, {"frequency_cm-1": 176, "symmetry": "B2 (∥ b)", "relative_intensity": 0, "raman_active": true, "kinetic_energy": "P 72%"}, {"frequency_cm-1": 181, "symmetry": "A1 (∥ c)", "relative_intensity": 5, "raman_active": true, "kinetic_energy": "P 72%, S 16%"}, {"frequency_cm-1": 187, "symmetry": "B2 (∥ b)", "relative_intensity": 22, "raman_active": true, "kinetic_energy": "O 53%, S 22%, Ba 16%"}, {"frequency_cm-1": 188, "symmetry": "B1 (∥ a)", "relative_intensity": 19, "raman_active": true, "kinetic_energy": "S 91%"}, {"frequency_cm-1": 189, "symmetry": "A2", "relative_intensity": null, "raman_active": true, "kinetic_energy": "S 90%"}, {"frequency_cm-1": 201, "symmetry": "A1 (∥ c)", "relative_intensity": 0, "raman_active": true, "kinetic_energy": "S 68%, P 25%"}, {"frequency_cm-1": 215, "symmetry": "B2 (∥ b)", "relative_intensity": 0, "raman_active": true, "kinetic_energy": "P 66%, S 26%"}, {"frequency_cm-1": 220, "symmetry": "B2 (∥ b)", "relative_intensity": 7, "raman_active": true, "kinetic_energy": "P 46%, S 44%"}, {"frequency_cm-1": 223, "symmetry": "A1 (∥ c)", "relative_intensity": 0, "raman_active": true, "kinetic_energy": "P 57%, S 35%"}, {"frequency_cm-1": 239, "symmetry": "A1 (∥ c)", "relative_intensity": 2, "raman_active": true, "kinetic_energy": "S 38%, O 30%, P 26%"}, {"frequency_cm-1": 246, "symmetry": "B2 (∥ b)", "relative_intensity": 0, "raman_active": true, "kinetic_energy": "S 54%, O 20%, P 20%"}, {"frequency_cm-1": 291, "symmetry": "B1 (∥ a)", "relative_intensity": 67, "raman_active": true, "kinetic_energy": "O 93%", "motion": "stretches Ba–O"}, {"frequency_cm-1": 291, "symmetry": "A2", "relative_intensity": null, "raman_active": true, "kinetic_energy": "O 93%", "motion": "stretches Ba–O"}, {"frequency_cm-1": 335, "symmetry": "A1 (∥ c)", "relative_intensity": 56, "raman_active": true, "kinetic_energy": "O 94%", "motion": "stretches Ba–O"}, {"frequency_cm-1": 377, "symmetry": "B2 (∥ b)", "relative_intensity": 1, "raman_active": true, "kinetic_energy": "O 89%", "motion": "stretches Ba–O"}]}, "structure": {"cell": {"a": 4.618, "b": 18.741, "c": 12.985}, "sites": [["Ba", "4a", 0, 0.0063, 0], ["Ba", "4a", 0, 0.1347, 0.2245], ["Ba", "4a", 0, 0.1723, 0.5819], ["Ba", "4a", 0, 0.2116, 0.9023], ["Ba", "4a", 0, 0.4626, 0.2554], ["P", "4a", 0, 0.3711, 0.5361], ["P", "4a", 0, 0.3881, 0.9124], ["O", "4a", 0, 0.041, 0.6771], ["S", "4a", 0, 0.2964, 0.2358]], "relaxed_in": "r²SCAN+rVV10", "starting_structure": "a calculated one from the Alexandria database"}, "ground_state": {"method": "r²SCAN+rVV10", "program": "dft", "energy_above_hull_meV_per_atom": 49, "magnetic_order": "none"}, "notes_on_the_results": {"notes": ["The second strongest line, at 155 cm⁻¹, is 83% as strong as the strongest, so a small error could make them change places.", "The Born charges, as means over directions and each element's atoms, are 2.55 for Ba, −3.55 for P, −2.83 for O and −2.81 for S. A line's dipole needn't follow from the mean Born charges, since their principal values run from 1.83 to 2.87 for Ba.", "The remaining notes are on the crystal's structure and ground state.", "At its size, the gap in r²SCAN+rVV10 is typically 20 to 40% too narrow, by our tests, and can be under half the real one."]}, "run_times": {"this_property": ["r²SCAN+rVV10 finite-difference Γ-point phonons with their ground state, 2 runs (18 atoms): 8.4 min (180 k-points) and 10 min (81 k-points) on 16 vCPUs.", "r²SCAN DFPT permittivity and Born charges with their ground state (18 atoms, 81 k-points, 192-point k-mesh for the density and further k-points of its own for the field's response): 5.9 min on 16 vCPUs (Intel Xeon).", "Together these used 6.5 vCPU-hours."]}}